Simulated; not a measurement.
{"formula": "ZrSb", "space_group": "Cmcm", "property": "surface energy and work function", "of": {"face": "(0 0 1)", "termination": "Sb, with Zr at 0.83 Å beneath it as cut"}, "method": {"name": "r²SCAN on a slab", "program": "dft", "known_error": "In our r²SCAN tests, work functions were 0.2 eV too low on average and up to 0.7 (37 faces of 16 crystals), and five elements' mean surface energies within 21% of measurement; compounds' are untested."}, "notes": ["The surface stress is rough: in our test on one face of a metal, it went from 0.8 to 1.9 N/m with the mesh and the thickness.", "The cut breaks 19.8 Zr–Sb (3.02 Å) and 4.9 Zr–Zr (3.39 Å) bonds per nm², for the two new faces together.", "The slab is bare and stoichiometric. A learned potential (PET-OMat) chose its cut and starting positions, from which r²SCAN relaxed it. A reconstruction may have been missed, and no other thickness was tried.", "The values leave out spin–orbit coupling."], "caution": "Some of these results are doubtful; see the notes after them.", "structure": {"cell": {"a": 3.857, "b": 10.485, "c": 14.111}, "sites": [["Zr", "4c", 0, 0.1233, 0.25], ["Zr", "8f", 0, 0.4285, 0.1077], ["Sb", "4c", 0, 0.8337, 0.25], ["Sb", "8f", 0, 0.1414, 0.0487]], "relaxed_in": "r²SCAN", "starting_structure": "a calculated one from the Materials Project", "slab": {"atoms": 12, "thickness_A": 14.1, "surface_cell": {"a": 3.86, "b": 5.59, "gamma": 69.8}}}, "values": {"surface_energy_J_per_m2": 1.18, "work_function_eV": 4.72, "tensile_surface_stress_averaged_over_directions_N_per_m": 2.4, "outer_atoms_move_out_from_slab_middle_A": {"Sb": 0.04}}, "ground_state": {"method": "r²SCAN", "program": "dft", "energy_above_hull_meV_per_atom": 0, "magnetic_order": "ferromagnetic", "kind_of_order_is_decided_in_this_method": false}, "notes_on_the_results": {"notes": ["The slab loses the crystal's weak moments, of up to 0.08 μB, so its energy is counted from the crystal without them. A run can lose moments even where they would lower its energy, so a slab with moments may be lower.", "The remaining notes are on the crystal's structure and ground state.", "The magnetic order is undecided, since the lowest states are too close to rank with confidence. DFT often gives a metal weak moments that the real one lacks, so this one's may not be real."]}, "run_times": {"this_property": ["The learned potential PET-OMat, first guess at the structure, which DFT may not use (12 atoms): 7 s on 4 vCPUs (Intel Xeon).", "The learned potential PET-OMat, screening and relaxations of candidate slabs, 3 runs (at most 96 atoms): from 18 s (1 face) to 3.0 min (14 faces) on 16 vCPUs (AMD EPYC), summing to 4.2 min.", "r²SCAN relaxation in a fixed cell, 4 runs (spin-polarised, cell with vacuum): from 35 s (12 atoms, 100 k-points, 5 steps) to 9.0 min (36 atoms, 30 k-points, 7 steps) on 16 vCPUs (AMD EPYC), summing to 12 min.", "r²SCAN single point, 7 runs: from 19 s (12 atoms, 225 k-points, cell with vacuum) to 8.3 min (36 atoms, 60 k-points, spin-polarised, cell with vacuum) on 16 vCPUs (AMD EPYC), summing to 16 min.", "Together these used 8.5 vCPU-hours.", "These runs were for 3 cuts of its faces together."]}}